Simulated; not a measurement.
{"formula": "C4H14F5InN2", "space_group": "Ibam", "property": "orbital make-up of the electronic states", "method": {"name": "r²SCAN+rVV10, with Löwdin's projections of the states", "program": "our DFT code", "known_error": "In our tests on 61 crystals, our DFT code and VASP agreed within 0.05 eV on a centre and 1 point on a share nine times in ten, but another choice of orbitals often changes a share by 10 to 60% of itself, and typically moves a centre by 0.1 eV, or by 0.3 for an early metal's d and 0.7 for a metal's p."}, "notes": ["Our DFT code projects the states on free atoms' orbitals, made orthogonal by Löwdin's method, and our own script averages over energy, so counts and shares are approximate.", "A shell's centre is the mean energy of the middle 80% of its filled states, over all its element's atoms, and its marks are the means around their 10% and 90% points. Its count includes its share of the bonds, so a formally empty shell has one too.", "What a shell has below the lowest energy that is counted, as in the 2s bands of N, O and F, is left out, so its count can be short.", "Energies are from the valence-band top, and states are counted down to −12 eV, or −17 for In 5s. A shell may have gaps between its marks, so its centre is a mean and needn't be a level. Weight in a distant band can pull a mark far out, and the centre too.", "The shares of the highest filled and the lowest empty state are means over any states that are degenerate with them. Those within 0.3 eV can differ, since a flatter band nearby can outweigh that state.", "The rest of the states lies in shells that aren't named, such as most elements' outer s, or in no orbital, as between the atoms.", "These states are calculated without spin–orbit coupling, which would split In 5p.", "The remaining notes are on the crystal's structure and ground state.", "The gap in r²SCAN+rVV10 is typically 20 to 30% too narrow, by our tests."], "values": {"filled_shells": {"N 2p": {"electrons_per_atom": 4.1, "centre_eV": -5.21, "lower_mark_eV": -7.6, "upper_mark_eV": -1.4}, "H 1s": {"electrons_per_atom": 0.6, "centre_eV": -4.05, "lower_mark_eV": -8.8, "upper_mark_eV": -0.6}, "In 5s": {"electrons_per_atom": 0.4, "centre_eV": -3.84, "lower_mark_eV": -4.8, "upper_mark_eV": -2.3}, "In 5p": {"electrons_per_atom": 0.5, "centre_eV": -2.16, "lower_mark_eV": -3.6, "upper_mark_eV": -1.1}, "C 2p": {"electrons_per_atom": 3.1, "centre_eV": -2.94, "lower_mark_eV": -7.1, "upper_mark_eV": -0.6}, "F 2p": {"electrons_per_atom": 5.7, "centre_eV": -1.05, "lower_mark_eV": -3.0, "upper_mark_eV": -0.3}}, "shares_within_0.3_eV_of_the_valence_band_top_percent": {"F 2p": 66, "H 1s": 14, "C 2p": 13, "N 2p": 5, "the rest": 2}, "shares_within_0.3_eV_of_the_conduction_band_bottom_percent": {"In 5s": 53, "F 2p": 13, "H 1s": 12, "C 2p": 3, "In 5p": 1, "N 2p": 1, "the rest": 16}, "shares_of_the_highest_filled_state_percent": {"F 2p": 40, "H 1s": 28, "C 2p": 26, "N 2p": 4, "the rest": 1}, "shares_of_the_lowest_empty_state_percent": {"In 5s": 53, "H 1s": 13, "F 2p": 11, "C 2p": 5, "N 2p": 1, "the rest": 17}}, "structure": {"cell": {"a": 9.047, "b": 11.258, "c": 8.484}, "sites": [["N", "8j", 0.2136, 0.2832, 0], ["H", "8j", 0.205, 0.1929, 0], ["H", "16k", 0.0065, 0.3044, 0.1047], ["H", "16k", 0.1392, 0.4999, 0.1037], ["H", "16k", 0.2302, 0.1896, 0.3991], ["In", "4a", 0, 0, 0.25], ["C", "8j", 0.0641, 0.337, 0], ["C", "8j", 0.0761, 0.4713, 0], ["F", "4c", 0, 0, 0], ["F", "16k", 0.1604, 0.1296, 0.2414]], "relaxed_in": "r²SCAN+rVV10", "starting_structure": "a measured one from the Crystallography Open Database"}, "ground_state": {"method": "r²SCAN+rVV10", "program": "our DFT code", "energy_above_hull_meV_per_atom": 51, "magnetic_order": "none"}, "run_times": {"this_property": ["Our DFT code, r²SCAN+rVV10 single point with density of states (52 atoms, 4×4×4 k-mesh, 9×9×9 k-mesh for the density of states): 55 s on 16 vCPUs (AMD EPYC)."]}}